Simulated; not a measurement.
{"formula": "Li7NbO6", "space_group": "R3", "property": "point defect", "of": {"defect": "F on O's site", "site": ["O", "9b", 0.0486, 0.6771, 0.095]}, "method": {"name": "HSE06 supercell at one k-point, with the atoms held where r²SCAN left them after a search in PBEsol, and corrected for its size", "program": "VASP 6.6.1, with our DFT code for the band gap and the permittivities, and pydefect 0.10.1 for the correction"}, "notes": ["Charges from +1 to −1 were calculated, in a supercell of 84 atoms whose images lie 9.7 Å apart. There, at one mean-value k-point, away from Γ, VASP relaxed eleven defect structures with PBEsol, and then, with r²SCAN, the best at each charge that the defect held. A relaxation stops, often at its first step in the second functional, once it is predicted to gain under 4 meV more in the first or 8 meV in the second, and that gain is counted. One that runs out of steps may have up to 50 meV left. The size correction (after Kumagai and Oba) uses a static permittivity of 12.5 to 15.8 by axis. Of two sites it is on the one that is lowest at a charge of +1, by 0.02 eV in PBEsol. Its other charges were started only there, and on another site its levels may differ.", "Only the nearest neighbours are listed, so longer bonds may be left out.", "In such a compound of Nb, HSE06's gap may be too wide as well as too narrow, and the levels' depths err with it.", "The remaining notes are on the crystal's structure and ground state.", "In a wide-gap oxide of Ti, V, Nb, Ta, Mo or W, the gap in r²SCAN is typically 0 to 15% below the measured edge of absorption, by our tests."], "caution": "Some of these results are doubtful; see the notes after them.", "values": {"host_band_gap_eV": 5.36, "transition_levels": [{"charges": "+1/0", "above_valence_band_eV": 4.21, "below_conduction_band_eV": 1.15}]}, "structure": {"cell": {"a": 5.516, "c": 14.576}, "sites": [["Li", "3a", 0, 0, 0], ["Li", "9b", 0.0065, 0.3886, 0.4619], ["Li", "9b", 0.0151, 0.7278, 0.5645], ["Nb", "3a", 0, 0, 0.3477], ["O", "9b", 0.0486, 0.6771, 0.095], ["O", "9b", 0.0549, 0.3531, 0.932]], "relaxed_in": "r²SCAN", "starting_structure": "a calculated one from the Materials Project"}, "ground_state": {"method": "r²SCAN", "program": "our DFT code", "energy_above_hull_meV_per_atom": 39, "magnetic_order": "none"}, "notes_on_the_results": {"notes": ["The perfect crystal gains by a distortion that a defect or a carrier set off in another calculation, so it is probably unstable at 0 K, and these numbers are for the undistorted form.", "VASP then ran HSE06 on two of the defect's structures and on the perfect cell, with the atoms held. Those are the states that were stable in r²SCAN or might become so, and the hybrid hasn't tested any other charge. The valence-band top is the perfect cell's highest level, moved by r²SCAN's step from its k-point to the true top, and the gap of 5.4 eV is HSE06's by our DFT code.", "As the Fermi level rises through the gap, the defect's charge goes from +1 to 0. (+1/0) lies 4.21 eV above the valence-band top and 1.15 eV below the conduction-band bottom. No negative state was found to be stable in the gap.", "Counting from the valence-band top, the study from r²SCAN's energies, in the same gap, has (+1/0) at 4.34 eV.", "At a charge of +1, it has 4 Li at 1.83 to 2.00 Å and 1 Nb at 2.34 Å, where O had 4 Li at 1.86 to 2.00 Å and 1 Nb at 1.98 Å. At a charge of 0, with one unpaired electron and 87% of the atoms' spin on one Nb, it has 4 Li at 1.81 to 2.02 Å and 1 Nb at 2.34 Å, where O had 4 Li at 1.86 to 2.00 Å and 1 Nb at 1.98 Å.", "At a charge of −1 the extra electrons spread widely from each of the search's usual starting structures that settled in PBEsol, whose conduction band lies too low. A DX centre isn't ruled out."], "on_the_method": {"known_error": "Twenty donors' levels were 0.13 eV from measured ones on average, but the eight deeper than 0.1 eV were 0.3 off and the worst 1.2."}}, "run_times": {"this_property": ["Our DFT code, r²SCAN single point (14 atoms, 4×4×4 k-mesh): 5 s on 4 vCPUs (Intel Xeon Platinum 8124M).", "Our DFT code, HSE06 single point with band energies (14 atoms, 50 k-points, bands at 4 k-points): 50 s on 16 vCPUs (Intel Xeon).", "Our DFT code, r²SCAN single point with band energies (14 atoms, 196 k-points, bands at 4 k-points): 6 s on 4 vCPUs (AMD EPYC 9R45).", "Our DFT code, r²SCAN DFPT Γ-point phonons, permittivity and Born charges with their ground state (14 atoms, 4×4×4 k-mesh, further k-points of its own for the field's response): 20 s on 16 vCPUs (AMD EPYC).", "pydefect, finite-size charge corrections, 12 runs: 1 to 3 s each on 4 vCPUs (AMD EPYC), summing to 29 s.", "Its runs, timed or not, include those on the perfect crystal, and the semilocal search for the defect's structures."]}}